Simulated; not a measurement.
{"formula": "Ag2Sn3Te4", "space_group": "C2/m", "property": "phonon spectrum", "method": {"name": "harmonic phonons by finite displacements in r²SCAN+rVV10", "program": "The DFT code for the forces and phonopy 4.13 for the interpolation, with our own scripts for the force constants and sums", "known_error": "In our tests of r²SCAN on insulators without moments, the highest optical frequency at Γ, without any longitudinal shift, was typically 1.3% from the measured one (91 crystals) and the entropy at 298 K 1.2% (62), with nine in ten within about 6 and 4%, but one soft polar mode was 30% too low."}, "notes": ["The force constants are from frozen waves at 6 distinct wavevectors, on a superlattice that is at least 9 Å across. The softest waves were calculated again with more k-points.", "The band gap in r²SCAN+rVV10 is too small for Born charges, so the LO–TO splitting is left out near Γ, and the top of each band of modes may be too low. So may the highest frequency, and any gap between the bands may be too wide or not be real.", "The sums over the modes are given whether or not the crystal survives to each temperature, and leave out anharmonicity and thermal expansion.", "An instability between the calculated wavevectors could be missed, as could a weak one to a uniform strain.", "The Debye temperature is that of a Debye spectrum with the same mean frequency, and can lie far from the usual one, which rests on the sound waves.", "Wavevectors q are in the reciprocal axes of the conventional cell.", "The values leave out spin–orbit coupling.", "The remaining notes are on the crystal's structure and ground state.", "r²SCAN+rVV10 puts Cu's and Ag's filled d levels too high, so such a compound's gap is typically 0.6 to 1.1 eV too narrow, and can close."], "caution": "Some of these results are doubtful; see the notes after them.", "structure": {"cell": {"a": 14.663, "b": 4.528, "c": 9.91, "beta": 127.74}, "sites": [["Ag", "4i", 0.3107, 0, 0.6074], ["Sn", "2a", 0, 0, 0], ["Sn", "4i", 0.3753, 0, 0.2546], ["Te", "4i", 0.0629, 0, 0.3665], ["Te", "4i", 0.3181, 0, 0.9083]], "relaxed_in": "r²SCAN+rVV10", "starting_structure": "a calculated one from the Alexandria database"}, "values": {"has_imaginary_modes": false, "highest_frequency_cm-1": 142, "optical_frequencies_at_gamma_cm-1": [11, 35, 38, 38, 46, 54, 58, 59, 69, 71, 78, 82, 90, 90, 93, 102, 103, 105, 106, 121, 123, 132, 133, 137], "frequencies_at_zone_boundary_cm-1": {"q = (0, 0, 1/2)": [17, 22, 30, 38, 43, 44, 48, 49, 50, 57, 66, 69, 75, 82, 84, 89, 89, 91, 104, 105, 106, 109, 124, 127, 131, 136, 138], "q = (1/2, 1/2, 0)": [20, 26, 29, 44, 45, 47, 57, 58, 58, 64, 67, 71, 79, 80, 84, 84, 91, 91, 95, 101, 110, 120, 124, 129, 130, 138, 139], "q = (1, 0, 1/2)": [20, 27, 29, 36, 38, 42, 45, 56, 63, 68, 70, 72, 76, 77, 83, 84, 94, 95, 100, 106, 108, 112, 118, 130, 135, 137, 138], "q = (1, 0, 0)": [25, 26, 27, 31, 38, 43, 46, 50, 59, 71, 72, 72, 75, 80, 87, 88, 90, 96, 101, 107, 108, 108, 120, 128, 133, 135, 135], "q = (1/2, 1/2, 1/2)": [26, 32, 34, 35, 44, 47, 57, 58, 60, 64, 68, 70, 74, 81, 84, 85, 90, 93, 94, 98, 110, 119, 124, 129, 131, 138, 139]}, "dispersion_cm-1": {"(ζ, 0, 0)": {"ζ = 0": [0, 0, 0, 11, 35, 38, 38, 46, 54, 58, 59, 69, 71, 78, 82, 90, 90, 93, 102, 103, 105, 106, 121, 123, 132, 133, 137], "ζ = 1/2*": [6, 13, 33, 33, 39, 44, 47, 50, 55, 58, 66, 66, 73, 81, 81, 87, 91, 93, 98, 107, 109, 110, 120, 127, 128, 135, 136], "ζ = 1": [25, 26, 27, 31, 38, 43, 46, 50, 59, 71, 72, 72, 75, 80, 87, 88, 90, 96, 101, 107, 108, 108, 120, 128, 133, 135, 135]}, "(0, ζ, 0)": {"ζ = 0": [0, 0, 0, 11, 35, 38, 38, 46, 54, 58, 59, 69, 71, 78, 82, 90, 90, 93, 102, 103, 105, 106, 121, 123, 132, 133, 137], "ζ = 1/2*": [23, 28, 32, 37, 48, 51, 55, 61, 61, 63, 66, 73, 74, 79, 83, 84, 93, 94, 95, 99, 107, 120, 128, 128, 129, 138, 139], "ζ = 1": [25, 26, 27, 31, 38, 43, 46, 50, 59, 71, 72, 72, 75, 80, 87, 88, 90, 96, 101, 107, 108, 108, 120, 128, 133, 135, 135]}, "(0, 0, ζ)": {"ζ = 0": [0, 0, 0, 11, 35, 38, 38, 46, 54, 58, 59, 69, 71, 78, 82, 90, 90, 93, 102, 103, 105, 106, 121, 123, 132, 133, 137], "ζ = 1/4*": [11, 16, 26, 31, 35, 39, 42, 50, 54, 55, 63, 67, 72, 80, 82, 86, 91, 97, 102, 105, 107, 108, 122, 124, 131, 136, 136], "ζ = 1/2": [17, 22, 30, 38, 43, 44, 48, 49, 50, 57, 66, 69, 75, 82, 84, 89, 89, 91, 104, 105, 106, 109, 124, 127, 131, 136, 138]}}, "density_of_states": {"bin_width_cm-1": 10, "percent_of_modes": [0, 1, 4, 9, 8, 9, 9, 9, 12, 11, 6, 4, 9, 9, 0]}, "mean_frequency_cm-1": 80, "mean_frequency_by_element_cm-1": {"Ag": 80, "Sn": 69, "Te": 89}, "debye_temperature_of_the_mean_frequency_K": 154, "widest_gap_cm-1": 0, "zero_point_energy_meV_per_atom": 14.9, "vibrational_free_energy_meV_per_atom": {"50 K": 13, "100 K": 3, "200 K": -33, "298 K": -81, "600 K": -272, "1000 K": -585}, "vibrational_entropy_J_per_K_mol_atoms": {"50 K": 12.0, "100 K": 25.5, "200 K": 41.7, "298 K": 51.4, "600 K": 68.8, "1000 K": 81.5}, "isochoric_heat_capacity_J_per_K_mol_atoms": {"50 K": 16.2, "100 K": 22.0, "200 K": 24.2, "298 K": 24.6, "600 K": 24.9, "1000 K": 24.9}, "isochoric_specific_heat_at_298_K_J_per_g_K": 0.204, "mean_on_site_force_constant_N_per_m": {"Ag": 49, "Sn": 39, "Te": 67}, "rms_displacement_along_one_axis_at_298_K_Å": null, "rms_displacement_along_one_axis_at_0_K_Å": null, "rms_displacement_by_axis_at_298_K_Å": null}, "ground_state": {"method": "r²SCAN+rVV10", "program": "dft", "energy_above_hull_meV_per_atom": 41, "magnetic_order": "none"}, "notes_on_the_results": {"notes": ["With so small a gap the electrons are smeared by 0.15 eV, as a metal's are, which can put some of them across it.", "No mode is imaginary at the wavevectors that were calculated. Between them the interpolation dips to 7i cm⁻¹ in a few modes, which is probably its own error. Calculated directly at q = (1/3, 0, 0), where it gave 6i, the lowest mode is 13 cm⁻¹.", "The zone's boundary is listed only where a wave doubles the cell. The softest mode there has 81% of its kinetic energy on Sn and 16% on Te, and moves the atoms mostly along b. Sn moves furthest.", "The spectrum has no gap wider than 6 cm⁻¹.", "The displacements are unsettled and may be far off, and the sums at 50 to 200 K are less sure than the rest, since they rest on the longest waves, which the interpolation makes too soft.", "The dispersion's lines are in the reciprocal axes of the conventional cell, and run from Γ up to the wave that doubles the primitive cell. A point with * is interpolated, which is least sure for the lowest branches, and can make a real mode imaginary. On a superlattice under 10 Å across, a low mode with * can be off by half or more, as one was in our test of HfVGe. Here the interpolation may well make the lowest modes too soft. Without the LO–TO splitting, its longitudinal modes may be too low at ζ = 0, and any interpolated point is less sure."]}, "run_times": {"this_property": ["r²SCAN+rVV10 single point, 127 runs: from 7 s (9 atoms, 240 k-points) to 8.5 min (54 atoms, 40 k-points) on 16 vCPUs, summing to 3.7 h.", "phonopy, phonon spectrum and thermal properties from given force constants (9 atoms): 1 s on 4 vCPUs (Intel Xeon).", "phonopy, phonon density of states from given force constants (9 atoms): 2 s on 4 vCPUs (AMD EPYC).", "phonopy, phonon dispersion from given force constants (9 atoms): 1 s on 4 vCPUs (AMD EPYC).", "Together these used 59 vCPU-hours."]}}